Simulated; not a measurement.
{"material": "amorphous SiO₂/largely crystalline HfO₂ with an oxide layer of 75% V and 25% Nb", "family": "dipole layers between amorphous silica and largely crystalline hafnia", "design": {"dopant": "V", "codopant": "Nb", "share": 25}, "added_cations_1e14_per_cm2": {"Nb": 1.81, "V": 5.44}, "method": "Learned potentials made this structure. NEP89 quenched the two films, and PET-MAD relaxed them, and then, with every mass set to 25 u, melted the middle of the stack at 5000 K, held it at 3200 K for 4.5 ps, cooled it to 1400 K in 9 ps and then to 100 K, and relaxed it. r²SCAN at 500 eV (PAW, Γ point, dipole correction) then relaxed it for up to 12 steps, towards 0.12 eV/Å. Atoms tagged 0 stayed where the potentials put them, and those tagged 2 moved as one body. The undoped stacks' and crystalline oxides' values were calculated beforehand in the DFT code, with the same PAW files. A threshold shift is the vacuum step of a blank, which is the same stack with a layer of HfO₂, less this stack's.", "check_against_measurements": "This method missed its check: for six elements, differences between mean shifts were 0.32 V off, where 0.25 was allowed and predicting no change gives 0.44. That supports a large change's direction, and not its size. The other quantities are unchecked. No measured shift was compared for Nb. No measured shift was compared for V.", "limits": "There is no silicon channel, gate metal or fixed charge, and the layer was put at the interface by hand. The potentials have no explicit long-range electrostatics. PET-MAD's energies favour large dipoles more than r²SCAN's do, so it probably exaggerates differences between layers. The slab's free faces can set its gap. The melt's height is fixed by an assumed volume for each oxide, which the added thickness mostly repeats.", "note": "This is one small glass. Its step scatters from glass to glass by 0.6 to 1.2 V, depending on the layer, so only the mean of many is a prediction. A state's shares are as the DFT code divides it among the atoms, and another division would give other shares.", "zero_of_the_shifts": "The blank only adds HfO₂ to HfO₂, which should shift nothing, yet its vacuum step lies 0.26 ± 0.05 V from that of the stack with no layer, for an unknown cause. So the zero of these shifts is unsure by about that much, and those from the blank were mostly more negative than the measured ones.", "threshold_shift_of_all_cells_V": {"mean": -0.271, "standard_error": 0.072, "cells": 125, "mean_from_the_stack_with_no_layer": -0.012}, "r2SCAN": {"vacuum_step_hafnia_less_silica_eV": -0.95, "slab_gap_eV": 2.181, "highest_filled_state_shares": {"O": 0.95, "Si": 0.0, "Hf": 0.05, "V": 0.0, "Nb": 0.0}, "lowest_empty_state_shares": {"O": 0.26, "Si": 0.01, "Hf": 0.0, "V": 0.73, "Nb": 0.0}, "threshold_shift_V": -0.69, "largest_force_left_eV_per_angstrom": 0.424, "dopants": {"Nb": {"effective_coordination_number": 4.62, "oxygen_bond_angstrom": 1.925, "share_of_its_oxygens_on_Si": 0.2, "share_of_its_oxygens_on_Hf": 0.3}, "V": {"effective_coordination_number": 3.76, "oxygen_bond_angstrom": 1.71, "share_of_its_oxygens_on_Si": 0.27, "share_of_its_oxygens_on_Hf": 0.23}}, "Si_O_Si_bridges": 44, "oxygens_on_one_Si": 8, "O_O_bonds": 0}, "HSE06_on_that_structure": {"vacuum_step_hafnia_less_silica_eV": -1.028, "slab_gap_eV": 3.356}, "structure_from_the_learned_potentials": {"cell_angstrom": [10.5, 10.5, 30.0], "elements": "O O Si O Si O Si O O O O Si O Si O O Si O O O O O O Si O O O O Si O O O Si Si Si O O Si O O Si O Si O O Si Si O O Si O Si Si O Si Si O O O O O O O O O O O Si O O Si Si O O Hf Hf O O O Hf Hf O O O O Hf Hf O Hf O Hf Hf O O O O O O O Hf Hf O O O O O O O O O Hf Hf O O O Hf Hf O O Hf O Hf O O O O Hf O Hf Hf O Hf Hf O O O O O Hf O Hf O O O O O O V O O V O O O O V Nb O O V O O O V V O O O O O Nb O", "tags": "0000110011101101010100000011000010000101101100111010111101000110010010101112212211121221222121112122111121111221121212222122211122211222121212211111111111111111111111111111", "positions_angstrom": [[2.664, 7.051, 7.48], [5.564, 3.476, 7.952], [6.219, 0.589, 6.982], [2.446, 10.055, 8.892], [4.212, 3.729, 11.872], [6.035, 9.544, 9.756], [6.163, 3.412, 6.451], [1.375, 8.033, 5.448], [5.463, 8.056, 11.875], [6.867, 6.928, 10.055], [9.288, 9.454, 12.429], [8.824, 4.387, 7.269], [0.306, 7.428, 12.137], [6.598, 1.934, 12.308], [7.292, 1.156, 8.094], [1.21, 5.424, 10.743], [5.41, 6.345, 5.958], [4.541, 5.28, 12.195], [6.736, 7.254, 5.648], [0.399, 9.935, 10.312], [0.376, 8.959, 7.699], [8.032, 5.595, 7.949], [9.531, 3.603, 8.51], [0.558, 3.048, 8.532], [3.46, 4.846, 8.53], [6.916, 9.828, 6.247], [5.247, 2.775, 12.685], [6.592, 1.476, 10.742], [0.179, 8.973, 6.101], [4.008, 6.889, 5.264], [3.392, 2.081, 8.552], [5.607, 4.732, 5.634], [1.224, 3.92, 11.317], [7.649, 8.38, 6.439], [3.836, 6.4, 8.407], [9.908, 4.815, 6.129], [5.872, 1.86, 5.985], [9.612, 10.389, 11.134], [5.21, 6.528, 7.556], [1.433, 7.718, 9.744], [9.537, 2.539, 12.75], [7.77, 8.082, 8.05], [5.663, 8.021, 10.255], [9.488, 6.773, 9.848], [9.162, 8.438, 5.802], [3.307, 0.58, 7.929], [8.091, 6.823, 9.009], [9.832, 1.376, 11.672], [10.403, 3.804, 12.23], [0.934, 4.253, 6.023], [2.61, 3.532, 12.092], [4.21, 3.451, 8.816], [7.032, 0.377, 9.621], [4.137, 0.312, 13.871], [1.139, 9.171, 9.108], [5.672, 0.109, 14.452], [0.987, 2.714, 5.402], [4.616, 3.462, 10.354], [1.383, 4.032, 7.553], [1.86, 5.415, 5.39], [4.829, 0.07, 7.678], [1.14, 2.951, 10.015], [8.454, 10.288, 10.04], [2.594, 0.757, 6.474], [7.766, 3.491, 6.47], [7.925, 2.808, 12.686], [0.278, 0.039, 5.594], [2.464, 6.873, 5.86], [4.269, 7.342, 9.679], [0.528, 1.597, 7.783], [0.429, 6.827, 10.632], [1.073, 1.298, 6.253], [6.465, 3.287, 17.299], [5.71, 6.504, 14.424], [8.532, 5.221, 20.563], [2.314, 8.743, 24.316], [0.844, 8.746, 22.922], [9.844, 1.742, 19.118], [8.814, 8.754, 22.715], [2.316, 1.742, 24.315], [8.487, 8.73, 20.622], [9.959, 10.486, 21.06], [7.387, 3.304, 20.481], [1.168, 10.495, 24.736], [1.098, 5.095, 15.545], [2.315, 5.24, 24.313], [10.232, 3.493, 23.2], [3.293, 6.536, 16.226], [7.569, 5.245, 24.3], [3.613, 6.992, 24.685], [4.978, 6.994, 23.21], [3.283, 1.762, 20.548], [3.612, 10.493, 24.691], [7.381, 0.081, 20.835], [5.854, 1.05, 15.768], [4.561, 8.814, 19.138], [8.815, 1.744, 22.718], [3.286, 9.156, 15.816], [0.847, 5.242, 22.917], [4.976, 10.494, 23.212], [3.336, 5.253, 20.646], [7.415, 6.979, 20.876], [4.655, 10.497, 21.114], [1.806, 8.772, 19.098], [3.56, 8.748, 22.73], [9.818, 8.724, 19.144], [9.925, 6.991, 21.046], [4.67, 3.544, 21.06], [10.097, 9.991, 14.888], [6.09, 8.745, 22.916], [4.979, 3.493, 23.209], [0.611, 3.4, 19.124], [9.934, 3.462, 21.038], [6.092, 1.742, 22.923], [9.935, 5.222, 19.134], [10.234, 6.994, 23.198], [3.204, 8.737, 20.596], [8.865, 6.997, 24.668], [6.422, 10.492, 24.734], [7.567, 8.745, 24.301], [8.818, 5.246, 22.715], [5.942, 7.035, 19.357], [1.168, 3.494, 24.736], [8.864, 10.497, 24.678], [3.564, 1.741, 22.729], [2.174, 0.016, 20.858], [0.688, 10.484, 19.356], [0.548, 7.394, 17.095], [7.57, 1.743, 24.306], [10.23, 10.497, 23.203], [3.612, 3.489, 24.685], [5.854, 10.378, 19.488], [8.624, 1.714, 20.66], [6.092, 5.245, 22.915], [6.423, 3.497, 24.731], [1.171, 6.991, 24.731], [4.678, 7.002, 21.051], [8.863, 3.495, 24.671], [0.556, 7.077, 19.293], [3.564, 5.24, 22.729], [5.817, 3.682, 19.24], [0.846, 1.745, 22.92], [6.424, 6.996, 24.729], [7.057, 8.738, 19.148], [1.739, 5.265, 18.277], [3.493, 7.436, 13.606], [8.51, 8.698, 16.625], [7.035, 1.766, 16.856], [7.212, 0.965, 18.334], [0.473, 2.816, 17.028], [2.712, 10.183, 14.628], [8.562, 1.736, 16.165], [4.55, 5.274, 19.06], [10.135, 2.197, 14.2], [2.115, 6.858, 20.634], [10.028, 8.859, 16.288], [0.035, 1.465, 15.93], [5.809, 9.096, 14.936], [6.629, 0.609, 13.254], [1.678, 6.023, 16.677], [7.078, 5.334, 19.084], [2.137, 3.636, 20.509], [0.193, 10.389, 17.218], [0.031, 8.639, 13.414], [4.823, 6.814, 12.963], [4.816, 1.748, 19.178], [5.737, 7.268, 17.227], [10.179, 7.626, 14.681], [1.912, 0.987, 15.324], [1.885, 1.675, 19.034], [4.804, 7.612, 15.762], [1.642, 9.411, 13.455]]}, "structure_after_r2SCAN": {"cell_angstrom": [10.5, 10.5, 30.0], "elements": "O O Si O Si O Si O O O O Si O Si O O Si O O O O O O Si O O O O Si O O O Si Si Si O O Si O O Si O Si O O Si Si O O Si O Si Si O Si Si O O O O O O O O O O O Si O O Si Si O O Hf Hf O O O Hf Hf O O O O Hf Hf O Hf O Hf Hf O O O O O O O Hf Hf O O O O O O O O O Hf Hf O O O Hf Hf O O Hf O Hf O O O O Hf O Hf Hf O Hf Hf O O O O O Hf O Hf O O O O O O V O O V O O O O V Nb O O V O O O V V O O O O O Nb O", "tags": "0000110011101101010100000011000010000101101100111010111101000110010010101112212211121221222121112122111121111221121212222122211122211222121212211111111111111111111111111111", "positions_angstrom": [[2.664, 7.051, 7.48], [5.564, 3.476, 7.952], [6.219, 0.589, 6.982], [2.446, 10.055, 8.892], [4.097, 3.764, 11.891], [6.079, 9.5, 9.763], [6.163, 3.412, 6.451], [1.375, 8.033, 5.448], [5.438, 8.019, 11.9], [6.844, 6.897, 10.055], [9.085, 9.34, 12.317], [8.824, 4.387, 7.269], [0.181, 7.351, 12.18], [6.392, 1.856, 12.211], [7.292, 1.156, 8.094], [1.107, 5.388, 10.763], [5.41, 6.345, 5.958], [4.378, 5.31, 12.288], [6.736, 7.254, 5.648], [0.325, 9.915, 10.289], [0.376, 8.959, 7.699], [8.032, 5.595, 7.949], [9.531, 3.603, 8.51], [0.558, 3.048, 8.532], [3.46, 4.846, 8.53], [6.916, 9.828, 6.247], [5.142, 2.801, 12.67], [6.307, 1.49, 10.623], [0.179, 8.973, 6.101], [4.008, 6.889, 5.264], [3.392, 2.081, 8.552], [5.607, 4.732, 5.634], [1.115, 3.882, 11.34], [7.649, 8.38, 6.439], [3.836, 6.4, 8.407], [9.908, 4.815, 6.129], [5.872, 1.86, 5.985], [9.586, 10.384, 11.172], [5.21, 6.528, 7.556], [1.406, 7.716, 9.792], [9.418, 2.461, 12.787], [7.77, 8.082, 8.05], [5.655, 7.997, 10.279], [9.46, 6.798, 9.842], [9.162, 8.438, 5.802], [3.307, 0.58, 7.929], [8.068, 6.818, 9.009], [9.97, 1.231, 11.923], [10.275, 3.723, 12.223], [0.934, 4.253, 6.023], [2.502, 3.519, 12.119], [4.21, 3.451, 8.816], [6.964, 0.406, 9.612], [3.673, 0.353, 13.772], [1.131, 9.163, 9.119], [5.23, 0.187, 14.294], [0.987, 2.714, 5.402], [4.53, 3.546, 10.371], [1.383, 4.032, 7.553], [1.86, 5.415, 5.39], [4.829, 0.07, 7.678], [1.093, 2.922, 10.028], [8.424, 10.564, 10.116], [2.594, 0.757, 6.474], [7.766, 3.491, 6.47], [7.81, 2.58, 12.547], [0.278, 0.039, 5.594], [2.464, 6.873, 5.86], [4.259, 7.344, 9.68], [0.528, 1.597, 7.783], [0.377, 6.817, 10.658], [1.073, 1.298, 6.253], [5.962, 3.153, 17.495], [5.438, 6.621, 14.518], [7.919, 5.257, 20.636], [1.64, 8.767, 24.41], [0.17, 8.77, 23.016], [9.202, 1.762, 19.18], [8.14, 8.778, 22.809], [1.642, 1.765, 24.409], [7.858, 8.76, 20.693], [9.311, 10.511, 21.153], [6.77, 3.318, 20.562], [0.494, 10.518, 24.83], [0.636, 5.141, 15.68], [1.641, 5.263, 24.407], [9.558, 3.516, 23.294], [2.802, 6.678, 16.19], [6.895, 5.269, 24.394], [2.939, 7.016, 24.78], [4.304, 7.018, 23.304], [2.671, 1.773, 20.639], [2.938, 10.516, 24.785], [6.761, 0.206, 20.718], [5.417, 1.424, 15.346], [3.913, 8.795, 19.218], [8.141, 1.768, 22.812], [2.91, 9.278, 15.856], [0.173, 5.266, 23.011], [4.302, 10.517, 23.306], [2.7, 5.284, 20.727], [6.779, 6.986, 20.975], [4.006, 10.504, 21.182], [1.189, 8.792, 19.191], [2.886, 8.771, 22.824], [9.198, 8.75, 19.227], [9.279, 7.012, 21.112], [4.026, 3.57, 21.15], [9.645, 9.978, 14.876], [5.416, 8.769, 23.01], [4.305, 3.517, 23.304], [-0.008, 3.414, 19.204], [9.315, 3.499, 21.125], [5.418, 1.766, 23.017], [9.344, 5.238, 19.204], [9.56, 7.018, 23.292], [2.57, 8.756, 20.699], [8.191, 7.021, 24.762], [5.748, 10.516, 24.828], [6.893, 8.769, 24.396], [8.144, 5.27, 22.809], [5.317, 7.032, 19.466], [0.494, 3.518, 24.83], [8.19, 10.52, 24.772], [2.89, 1.764, 22.823], [1.524, 0.036, 20.952], [0.065, 10.495, 19.449], [0.044, 7.463, 17.122], [6.896, 1.766, 24.4], [9.556, 10.52, 23.297], [2.938, 3.513, 24.78], [5.186, 10.362, 19.494], [8.045, 1.769, 20.783], [5.418, 5.269, 23.01], [5.749, 3.521, 24.825], [0.497, 7.015, 24.825], [4.028, 7.018, 21.148], [8.189, 3.519, 24.765], [-0.053, 7.1, 19.368], [2.89, 5.264, 22.823], [5.204, 3.696, 19.343], [0.172, 1.769, 23.015], [5.75, 7.02, 24.823], [6.421, 8.723, 19.27], [1.212, 5.4, 18.379], [3.31, 7.571, 13.55], [8.021, 8.728, 16.601], [6.448, 1.728, 16.725], [6.208, 0.491, 17.801], [-0.05, 2.865, 17.129], [2.293, 10.276, 14.668], [8.084, 1.675, 16.264], [3.941, 5.288, 19.148], [9.774, 2.305, 14.328], [1.463, 6.882, 20.744], [9.54, 8.892, 16.269], [-0.475, 1.5, 16.046], [5.384, 9.264, 15.016], [6.24, 0.469, 13.055], [1.218, 6.12, 16.761], [6.473, 5.35, 19.162], [1.507, 3.663, 20.572], [-0.316, 10.398, 17.27], [-0.286, 8.538, 13.428], [4.658, 6.873, 13.006], [4.228, 1.776, 19.283], [5.178, 7.361, 17.304], [9.721, 7.58, 14.679], [1.446, 1.018, 15.401], [1.27, 1.684, 19.132], [4.37, 7.725, 15.777], [1.273, 9.363, 13.565]]}, "run_times": ["melt and quench of 2 cells with the learned potential PET-MAD, 64 runs (172 atoms): 3,737 to 7,446 s each on 4 vCPUs (AMD EPYC, Intel Xeon).", "r²SCAN relaxation, 128 runs (172 atoms): 113 to 1,363 s each on 16 vCPUs (AMD EPYC, Intel Xeon).", "HSE06 single point, 4 runs (172 atoms): 660 to 1,230 s each on 16 vCPUs (AMD EPYC, Intel Xeon)."]}